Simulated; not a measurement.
{"formula": "Ba4Ga4SnSe12", "space_group": "P-42_1c", "property": "relaxed structure and ground state", "method": {"name": "r²SCAN+D3", "program": "dft", "in_general": "The crystal is relaxed with density functional theory in a plane-wave PAW code, using r²SCAN+D3, with spin. That is r²SCAN, a meta-GGA functional, with the D3(BJ) correction for dispersion forces. DFT starts from a learned potential's guess (PET-MAD or PET-OMat) where that lies near the starting structure, and from the starting structure too where the guess goes far. A few collinear magnetic orders are tried wherever a moment survives, and the relaxation keeps the starting symmetry unless such an order lowers it. All this is at 0 K, for perfectly ordered crystals, without zero-point energy, spin–orbit coupling or a Hubbard U. D3 adds an attraction between pairs of atoms, whose strength goes by their elements and their numbers of neighbours. It is used with Becke–Johnson damping and without its three-body term. D4 has one, but its pair terms differ too, since they depend on charges and have other fitted numbers. In the binding between layers, chains or molecules, that difference outweighed the triples in about half of 38 crystals that we compared. For some elements the pairs' strength can change abruptly with the number of neighbours, which put steps of up to 75 meV per atom in the energies of their measured crystals as we scaled the cells. Such steps turned up with Cr, Mn, Fe, Co, Ni, Ge, Mo, Tc, Ru, Pd, In, Sn, W, Re, Tl and Pb, though seldom with some of them."}, "notes": ["The dispersion term of r²SCAN+D3 can change abruptly with an atom's number of neighbours. As we scaled measured crystals' cells, this put steps of up to 6 meV per atom in the energies of some with Sn. We didn't check this crystal or its elements' references for such a step. One could make its cell and energy wrong."], "values": {"volume_Å3_per_atom": 28.87, "density_g_per_cm3": 5.19, "formation_energy_eV_per_atom": -1.402, "band_gap_eV": 1.96, "least_direct_gap_eV": 1.96, "magnetic_order": "none"}, "structure": {"cell": {"a": 13.67, "c": 6.489}, "sites": [["Ba", "8e", 0.0206, 0.3063, 0.4538], ["Ga", "8e", 0.1431, 0.7556, 0.9484], ["Sn", "2a", 0, 0, 0], ["Se", "8e", 0.0138, 0.6418, 0.9561], ["Se", "8e", 0.0922, 0.8948, 0.7432], ["Se", "8e", 0.1961, 0.7937, 0.2931]], "relaxed_in": "r²SCAN+D3", "starting_structure": "a measured one from the Crystallography Open Database", "before_relaxation": {"space_group": "P-42_1c", "cell": {"a": 13.607, "c": 6.509}, "sites": [["Ba", "8e", 0.0213, 0.3015, 0.4539], ["Ga", "8e", 0.1412, 0.7594, 0.9468], ["Sn", "2a", 0, 0, 0], ["Se", "8e", 0.0125, 0.6402, 0.9571], ["Se", "8e", 0.0877, 0.899, 0.7508], ["Se", "8e", 0.1962, 0.793, 0.2931]]}}, "measured": ["Measured at 153 K: a = 13.607 Å and c = 6.509 Å (Yin et al., Dalton Transactions, 2014; COD 7033349). The relaxed volume is 0.6% larger. In the measured cell, the relaxed fractional coordinates put every atom within 0.10 Å of its measured place. One Sn atom's 4 nearest Se in the measured crystal lie at a mean of 2.44 Å, and in the relaxed one the same atoms lie at a mean of 2.54 Å. Either the calculation or the measurement may be at fault, since published coordinates are often much less sure than the cell."], "notes_on_the_results": {"notes": ["Relaxed Ba₄Ga₄SnSe₁₂: space group P-42_1c, 42 atoms in the primitive cell, 28.87 Å³ per atom, 5.19 g/cm³", "Neighbours: Ba has 9 Se (8 at 3.29 to 3.67 and 1 at 4.20 Å) and 3 Ga (1 at 3.84, 1 at 4.00 and 1 at 4.06 Å) [1 more Se at 4.83 Å]. Ga has 4 Se at 2.35 to 2.43 Å [GaSe₄ tetrahedron, angles 102 to 115°]. Sn has 4 Se at 2.54 Å [SnSe₄ tetrahedron, angles 98 to 116°]. Se1 has 1 Ga at 2.35 Å and 4 Ba at 3.29 to 3.37 Å. Se2 has 1 Ga at 2.42 Å, 1 Sn at 2.54 Å (Ga–Se–Sn 103°) and 2 Ba at 3.40 and 3.67 Å. Se3 has 2 Ga at 2.41 and 2.43 Å (108° apart) and 3 Ba (1 at 3.38, 1 at 3.42 and 1 at 4.20 Å). The shortest Ga–Sn distance is 3.89 Å and Ga–Ga 3.91 Å.", "Formation energy: −1.402 eV per atom, from bcc Ba (space group Im-3m), α-Ga (space group Cmce), grey Sn (space group Fd-3m) and trigonal Se (space group P3_121).", "Magnetism: no moments survive from a start with parallel spins.", "Band gap (r²SCAN+D3): 1.96 eV, direct, at Γ."]}, "run_times": {"this_calculation": ["The learned potential PET-MAD, first guess at the structure, which DFT may not use (42 atoms): 18 s on 4 vCPUs (AMD EPYC).", "r²SCAN+D3 single point, 2 runs (42 atoms): 43 s (32 k-points) and 44 s (8 k-points, spin-polarised) on 16 vCPUs.", "r²SCAN+D3 relaxation (42 atoms, 8 k-points, 7 steps): 48 s on 16 vCPUs (Intel Xeon).", "r²SCAN+D3 single point with band energies, 2 runs (42 atoms, 8 k-points): 1.9 min (bands at 46 k-points) and 2.3 min (bands at 15 k-points) on 16 vCPUs.", "s-dftd3, D3 dispersion energies at several volumes (42 atoms): 1 s on 4 vCPUs (Intel Xeon).", "Together these used 1.8 vCPU-hours."]}}